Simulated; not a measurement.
{"film": "amorphous GeSe₂", "guest": "Os", "method": "Plane-wave PAW DFT in our DFT code, at Γ, in fixed periodic cells with one added atom of the guest. Many starts were proposed by a learned potential, and r²SCAN found every structure here, with a cutoff of 330 eV, coarse grids and a held total spin. Energies are single points at those structures, with a free spin and the program's search for lower electronic states, in r²SCAN, r²SCAN+rVV10 and PBEsol at 570 eV, and in HSE06 and DD-PBE0 at 510 eV. (The cutoffs are smooth, and the program's warnings quote their upper ends, 10% higher.) Another method may prefer another site, spin or path than r²SCAN's. DD-PBE0 is PBE0 with 1/ε∞ of exact exchange, here 0.18. A full shell with a wide gap was tested for a magnetic state only in r²SCAN. There is no spin–orbit coupling, and no thermal or zero-point term. A cell's highest filled and lowest empty Kohn–Sham levels are given where they lie at the guest, shifted for its images, which can put them outside the gap.", "cells": "The film is modelled by 6 periodic cells, with no surface, which were chosen from 10 for a low energy and a wide gap. First a learned NEP potential quenched them from the melt at a median rate of about 0.5 K/ps under 0.3 GPa, and the learned PET-MAD-S 1.6 annealed those. r²SCAN, in an earlier build of our DFT code, then aged each by keeping whichever of over 100 local disturbances lowered it, and r²SCAN+rVV10 relaxed it to zero stress. This record uses 3 of them. ", "check_against_measurements": "We found no measured energy of solution or charge level to check these against. In As₂Se₃, cells with Cu, Ag or Au are stablest at −1 at mid-gap, while tracers of all three drift as about +1 in the real glass. In HSE06, +1 lies under 0.1 eV higher (4% of the gap or less). The guest's Bader charge is nearly the same at both, so the glass holds the two further electrons. Ten ions' bonds in silica, two silicate glasses and As₂Se₃ were a mean of 3.7% from those in X-ray absorption, and mostly too long, which missed our mark of 3%. The measured ions have compensating charges nearby, which these lack, and six are in a glass of another composition.", "known_errors": "Cells scatter by a median 0.14 eV, and in 10 trials another seed's first search moved the stablest energy by a mean of 0.15 eV (each about 6% of a typical one), and at worst by 0.65 eV. In cells four times as large, 9 energies at charge +1 moved by a mean of 0.02 eV (about 1%), 16 at +2 by 0.10 eV (2%), and 10 at higher charges by 0.25 eV (5%), and at worst by 0.53 eV. About a tenth of charged sites have a potential that is centred away from the guest, and can be further off. VASP's r²SCAN, at the same structures, differed from 21 energies of solution by a mean of 0.04 eV (1.5%). A search twice as hard found a site over 0.1 eV lower for 16 of 81 charges, and ended that much higher for 3. Real films have rarer and deeper sites, and other defects, than a few small cells do, and their density may differ.", "film_alone": {"atoms_in_a_cell": {"Ge": 34, "Se": 68}, "density_g_per_cm3": 4.15, "r²SCAN_permittivity_at_Γ_as_a_median_of_three_cells": {"static": 7.86, "optical": 5.7}, "flaws_summed_over_these_cells": {"Ge with 2 bonds": 5, "Ge with 3 bonds": 3, "Se with 3 bonds": 4, "Se with 1 bonds": 1}}, "definitions": "An energy of solution is that of moving one atom from its own crystal (hcp Os, relaxed in each semilocal method on a dense mesh), or from the vacuum, to the lowest site found in a cell. Any electrons go to or from the middle of that method's gap. A real contact sets another Fermi level, and each eV higher adds the charge × 1 eV, so a negative energy needn't mean that the metal dissolves. A charge is the whole cell's, and needn't be the guest's oxidation state. Its images are corrected by Kumagai and Oba's scheme. Charges from −1 to +4 were tried. A learned potential relaxed over 100 starts in a cell, in its voids and its bonds, and at each charge r²SCAN relaxed the lowest few and some others. In cell 1 r²SCAN also started from low sites found there for Ir. The guest replaces no atom, so a slow reaction with the film could end lower. A charge has values only if r²SCAN leaves no loose electron, hole or spin in the film in at least half of the cells, though the film's own bonds may take up or give a pair of electrons. A level under 0 or over the gap lies in a band. Two of the film's atoms count as bonded up to 0.33 Å over their covalent radii's sum, unless both are Si, Ge, B or P and they share two or more N, O or C neighbours. A bond is listed as broken or made only if their distance also changes by over 0.5 Å, and a metal's contacts with metals, Si or Ge aren't listed.", "stablest_charge_at_mid-gap": {"r²SCAN": "0", "r²SCAN+rVV10": "0", "PBEsol": "0", "HSE06": "0", "DD-PBE0": "0"}, "its_mean_energy_of_solution_eV": {"from_its_crystal": {"r²SCAN": 0.52, "r²SCAN+rVV10": 0.6, "PBEsol": 0.45}, "from_the_free_atom": {"r²SCAN": -7.57, "r²SCAN+rVV10": -7.97, "PBEsol": -9.01, "HSE06": -7.05, "DD-PBE0": -7.22}}, "references'_moments_μB": {"the_free_atom": 4.0}, "methods_agree_on": {"the_stablest_charge": true, "the_sign_from_its_crystal": true, "the_sign_from_the_free_atom": true}, "by_charge": {"−1": {"mean_from_its_crystal_eV": {"r²SCAN": 0.85, "r²SCAN+rVV10": 0.93, "PBEsol": 0.86}, "mean_from_the_free_atom_eV": {"r²SCAN": -7.23, "r²SCAN+rVV10": -7.63, "PBEsol": -8.61, "HSE06": -6.63, "DD-PBE0": -6.83}, "r²SCAN_lowest_sites": {"cell 1": {"from_its_crystal_eV": 1.11, "charge_correction_in_that_eV": 0.17, "film's_bonds_changed": {"broken": {"Ge–Se": 2}}, "neighbours_Å": "Ge 2.43, Se 2.51, Ge 2.51, Se 2.52, Se 2.55, Se 2.66, Ge 2.70", "guest's_Bader_charge_e": 0.08, "cell's_moment_μB": 1.0, "guest's_Hirshfeld_moment_μB": 0.05, "atoms_within_3.6_Å_of_the_guest_xyz": "Ge 0.41 2.40 0.03; Se -0.98 -0.75 2.19; Ge -0.28 -2.23 -1.12; Se -2.39 0.46 -0.63; Se 2.35 -0.87 0.47; Se 1.13 1.26 -2.05; Ge 1.40 0.88 2.13; Ge 3.27 0.43 -1.36"}, "cell 2": {"from_its_crystal_eV": 0.76, "charge_correction_in_that_eV": 0.13, "film's_bonds_changed": {"broken": {"Ge–Se": 6, "Se–Se": 1}, "made": {"Ge–Se": 6}}, "neighbours_Å": "Se 2.34, Se 2.37, Se 2.42, Ge 2.43, Se 2.54", "guest's_Bader_charge_e": 0.32, "cell's_moment_μB": 1.0, "guest's_Hirshfeld_moment_μB": 0.5, "highest_filled_level": {"share_on_the_guest": 0.3}, "lowest_empty_level": {"share_on_the_guest": 0.32}, "atoms_within_3.6_Å_of_the_guest_xyz": "Se -1.37 -1.59 1.03; Se 0.31 2.26 0.66; Se 1.31 -0.30 -2.01; Ge 1.98 -0.71 1.22; Se -1.92 0.81 -1.44; Ge -0.62 0.03 -3.37; Ge -1.08 3.17 -1.12"}, "cell 3": {"from_its_crystal_eV": 0.69, "charge_correction_in_that_eV": 0.16, "film's_bonds_changed": {"broken": {"Ge–Se": 2}, "made": {"Ge–Se": 1}}, "neighbours_Å": "Se 2.43, Se 2.45, Ge 2.48, Se 2.49, Se 2.52, Se 2.54", "guest's_Bader_charge_e": 0.4, "cell's_moment_μB": 1.0, "guest's_Hirshfeld_moment_μB": 0.53, "highest_filled_level": {"share_on_the_guest": 0.2}, "lowest_empty_level": {"share_on_the_guest": 0.39}, "atoms_within_3.6_Å_of_the_guest_xyz": "Se -0.72 -2.32 -0.11; Se -1.00 0.63 -2.15; Ge -2.20 0.38 1.09; Se 0.70 2.38 0.09; Se 2.39 -0.46 -0.64; Se 0.77 -0.41 2.39; Ge 0.36 -2.75 1.94; Ge 2.75 1.18 1.97"}}}, "0": {"mean_from_its_crystal_eV": {"r²SCAN": 0.52, "r²SCAN+rVV10": 0.6, "PBEsol": 0.45}, "mean_from_the_free_atom_eV": {"r²SCAN": -7.57, "r²SCAN+rVV10": -7.97, "PBEsol": -9.01, "HSE06": -7.05, "DD-PBE0": -7.22}, "r²SCAN_lowest_sites": {"cell 1": {"from_its_crystal_eV": 0.16, "film's_bonds_changed": {"broken": {"Ge–Se": 1}, "made": {"Ge–Se": 1}}, "neighbours_Å": "Ge 2.34, Ge 2.35, Se 2.44, Se 2.51, Se 2.54", "guest's_Bader_charge_e": -0.03, "cell's_moment_μB": 0, "highest_filled_level": {"share_on_the_guest": 0.41}, "atoms_within_3.6_Å_of_the_guest_xyz": "Ge -2.32 -0.24 -0.12; Ge -0.31 0.36 2.30; Se 0.17 -2.42 0.20; Se -0.07 2.50 -0.22; Se 1.17 0.10 -2.26; Ge -1.12 0.74 -3.24; Se -2.31 -1.38 -2.29"}, "cell 2": {"from_its_crystal_eV": 0.68, "film's_bonds_changed": {"broken": {"Ge–Se": 6, "Se–Se": 1}, "made": {"Ge–Se": 6}}, "neighbours_Å": "Se 2.31, Se 2.32, Se 2.40, Ge 2.44, Se 2.55", "guest's_Bader_charge_e": 0.36, "cell's_moment_μB": 0, "lowest_empty_level": {"share_on_the_guest": 0.31}, "atoms_within_3.6_Å_of_the_guest_xyz": "Se -1.33 -1.64 0.95; Se 0.10 2.19 0.78; Se 1.21 -0.57 -1.99; Ge 1.97 -0.71 1.26; Se -1.97 0.75 -1.44; Ge -0.72 -0.14 -3.35; Ge -1.21 3.12 -1.08"}, "cell 3": {"from_its_crystal_eV": 0.71, "film's_bonds_changed": {"broken": {"Ge–Se": 1}, "made": {"Ge–Se": 1}}, "neighbours_Å": "Ge 2.45, Se 2.46, Se 2.46, Se 2.50, Se 2.53, Se 2.53", "guest's_Bader_charge_e": 0.32, "cell's_moment_μB": 0, "highest_filled_level": {"share_on_the_guest": 0.35}, "atoms_within_3.6_Å_of_the_guest_xyz": "Ge -2.25 0.27 0.93; Se -0.93 0.56 -2.20; Se 0.62 2.38 0.09; Se 2.47 -0.26 -0.31; Se -0.59 -2.44 -0.31; Se 0.58 -0.59 2.39; Ge 2.69 0.54 2.06; Ge 0.27 -2.98 1.75"}}}, "+1": {"mean_from_its_crystal_eV": {"r²SCAN": 0.89, "r²SCAN+rVV10": 0.95, "PBEsol": 0.74}, "mean_from_the_free_atom_eV": {"r²SCAN": -7.2, "r²SCAN+rVV10": -7.61, "PBEsol": -8.72, "HSE06": -6.7, "DD-PBE0": -6.87}, "r²SCAN_lowest_sites": {"cell 1": {"from_its_crystal_eV": 0.36, "charge_correction_in_that_eV": 0.12, "film's_bonds_changed": {"broken": {"Ge–Se": 2}, "made": {"Ge–Se": 1}}, "neighbours_Å": "Ge 2.38, Se 2.38, Ge 2.41, Se 2.49, Se 2.57", "guest's_Bader_charge_e": 0.08, "cell's_moment_μB": 1.0, "guest's_Hirshfeld_moment_μB": 0.57, "highest_filled_level": {"share_on_the_guest": 0.24}, "lowest_empty_level": {"share_on_the_guest": 0.43}, "atoms_within_3.6_Å_of_the_guest_xyz": "Ge -2.36 -0.28 -0.13; Se 0.21 -2.36 0.25; Ge -0.42 0.34 2.35; Se -0.11 2.47 -0.26; Se 1.18 0.03 -2.28; Se -2.30 -1.42 -2.31; Ge -1.11 0.68 -3.31"}, "cell 2": {"from_its_crystal_eV": 1.38, "charge_correction_in_that_eV": 0.18, "film's_bonds_changed": {"broken": {"Ge–Se": 3}, "made": {"Ge–Se": 3}}, "neighbours_Å": "Se 2.33, Se 2.37, Se 2.40, Ge 2.43, Se 2.54", "guest's_Bader_charge_e": 0.33, "cell's_moment_μB": 1.0, "guest's_Hirshfeld_moment_μB": 0.31, "atoms_within_3.6_Å_of_the_guest_xyz": "Se -1.29 -1.69 0.97; Se 1.26 -0.42 -1.96; Se 0.42 2.33 0.38; Ge 1.94 -0.70 1.28; Se -1.93 0.77 -1.46; Ge -0.71 -0.15 -3.36"}, "cell 3": {"from_its_crystal_eV": 0.91, "charge_correction_in_that_eV": 0.14, "film's_bonds_changed": {"broken": {"Ge–Se": 1, "Se–Se": 1}, "made": {"Se–Se": 1}}, "neighbours_Å": "Se 2.32, Se 2.45, Ge 2.48, Se 2.54, Se 2.63, Se 2.64", "guest's_Bader_charge_e": 0.42, "cell's_moment_μB": 1.0, "guest's_Hirshfeld_moment_μB": 0.6, "highest_filled_level": {"share_on_the_guest": 0.34}, "lowest_empty_level": {"share_on_the_guest": 0.42}, "atoms_within_3.6_Å_of_the_guest_xyz": "Se -1.17 -1.25 1.57; Se -1.73 -0.09 -1.74; Ge -1.16 2.10 0.63; Se 1.28 -1.76 -1.31; Se 1.82 0.39 1.86; Se 1.38 1.76 -1.41; Ge -0.82 -2.08 -2.53; Ge 3.11 1.46 0.08"}}}, "+2": {"mean_from_its_crystal_eV": {"r²SCAN": 1.54, "r²SCAN+rVV10": 1.6, "PBEsol": 1.28}, "mean_from_the_free_atom_eV": {"r²SCAN": -6.55, "r²SCAN+rVV10": -6.96, "PBEsol": -8.19, "HSE06": -6.07, "DD-PBE0": -6.26}, "r²SCAN_lowest_sites": {"cell 1": {"from_its_crystal_eV": 1.36, "charge_correction_in_that_eV": 0.48, "film's_bonds_changed": {"broken": {"Ge–Se": 2}, "made": {"Ge–Se": 1}}, "neighbours_Å": "Se 2.35, Ge 2.40, Se 2.41, Ge 2.42, Se 2.59", "guest's_Bader_charge_e": 0.12, "cell's_moment_μB": 0, "lowest_empty_level": {"share_on_the_guest": 0.33}, "atoms_within_3.6_Å_of_the_guest_xyz": "Se 0.23 -2.33 0.26; Ge -2.38 -0.32 -0.15; Se -0.15 2.39 -0.28; Ge -0.43 0.31 2.36; Se 1.17 -0.02 -2.31; Se -2.30 -1.46 -2.30; Ge -1.11 0.62 -3.35"}, "cell 2": {"from_its_crystal_eV": 1.98, "charge_correction_in_that_eV": 0.6, "film's_bonds_changed": {"broken": {"Ge–Se": 1}, "made": {"Ge–Se": 1}}, "neighbours_Å": "Ge 2.33, Se 2.48, Se 2.52, Se 2.53, Se 2.54, Se 2.54", "guest's_Bader_charge_e": 0.27, "cell's_moment_μB": 0, "highest_filled_level": {"share_on_the_guest": 0.3}, "atoms_within_3.6_Å_of_the_guest_xyz": "Ge 1.00 1.83 1.03; Se 2.13 -0.72 -1.05; Se -0.93 1.47 -1.83; Se 0.67 -1.40 2.00; Se -2.21 0.21 1.23; Se -1.23 -1.80 -1.30; Ge 2.20 -2.50 0.64; Ge -3.01 1.65 -0.56; Ge -2.90 -2.02 0.52"}, "cell 3": {"from_its_crystal_eV": 1.28, "charge_correction_in_that_eV": 0.63, "film's_bonds_changed": {"broken": {"Se–Se": 1}}, "neighbours_Å": "Se 2.32, Se 2.33, Se 2.36, Se 2.54, Se 2.55", "guest's_Bader_charge_e": 0.54, "cell's_moment_μB": 0, "lowest_empty_level": {"share_on_the_guest": 0.33}, "atoms_within_3.6_Å_of_the_guest_xyz": "Se 2.01 1.14 0.15; Se -0.88 -0.56 2.08; Se -1.14 -0.39 -2.03; Se 1.20 -2.22 -0.29; Se -1.29 2.19 0.03; Ge -0.60 -2.68 -1.85; Ge -1.70 1.64 2.39"}}}}, "charges_with_no_value": {"+3": "In r²SCAN a hole lies in the film, or in a new bond between its anions, in most or all of the cells.", "+4": "In r²SCAN a hole lies in the film, or in a new bond between its anions, in most or all of the cells."}, "doubts": ["Some of these results are doubtful; see the notes after them."], "notes_on_the_results": {"doubts": ["At charge −1 in cell 1, in r²SCAN, r²SCAN+rVV10, PBEsol, HSE06 and DD-PBE0, much of the spin lies in the film, away from the guest.", "At charge −1 in cell 1, the guest binds to or undoes a flaw of the cell's own (Ge with 2 bonds, Ge with 3 bonds), which may hold some of the charge, and may be rarer in a real film.", "At charge −1 in cell 1, the film ends 0.15 eV lower in r²SCAN once the guest is taken out again, and that gain isn't counted.", "At charge −1 in cell 2, the guest binds to or undoes a flaw of the cell's own (Ge with 2 bonds, Ge with 3 bonds), which may hold some of the charge, and may be rarer in a real film.", "At charge −1 in cell 3, the guest binds to or undoes a flaw of the cell's own (Se with 1 bonds), which may hold some of the charge, and may be rarer in a real film.", "At charge 0 in cell 1, the guest binds to or undoes a flaw of the cell's own (Ge with 2 bonds, Se with 3 bonds), which may hold some of the charge, and may be rarer in a real film.", "At charge 0 in cell 2, the guest binds to or undoes a flaw of the cell's own (Ge with 2 bonds, Ge with 3 bonds), which may hold some of the charge, and may be rarer in a real film.", "At charge 0 in cell 3, the guest binds to or undoes a flaw of the cell's own (Se with 1 bonds), which may hold some of the charge, and may be rarer in a real film.", "At charge +1 in cell 1, the guest binds to or undoes a flaw of the cell's own (Ge with 2 bonds), which may hold some of the charge, and may be rarer in a real film.", "At charge +1 in cell 2, the guest binds to or undoes a flaw of the cell's own (Ge with 2 bonds, Ge with 3 bonds), which may hold some of the charge, and may be rarer in a real film.", "At charge +1 in cell 3, the guest binds to or undoes a flaw of the cell's own (Se with 1 bonds), which may hold some of the charge, and may be rarer in a real film.", "At charge +2 in cell 1, the guest binds to or undoes a flaw of the cell's own (Ge with 2 bonds), which may hold some of the charge, and may be rarer in a real film.", "At charge +2 in cell 2, the guest binds to or undoes a flaw of the cell's own (Ge with 2 bonds), which may hold some of the charge, and may be rarer in a real film.", "At charge +2 in cell 3, the guest binds to or undoes a flaw of the cell's own (Se with 1 bonds), which may hold some of the charge, and may be rarer in a real film."]}, "run_times": ["the guest's starting places, by geometry alone, 3 runs: 11 to 15 s each on 4 vCPUs (AMD EPYC 9755).", "relaxations with a learned potential, and not DFT, 36 runs (103 atoms): 4 to 15 s each on one shared H100.", "relaxations at each charge, in r²SCAN at the searches' cutoff, in our DFT code, 3 runs (103 atoms): 447 to 569 s each on one H100.", "relaxations at each charge, in r²SCAN at the searches' cutoff, in our DFT code, 8 runs (103 atoms): 533 to 5,336 s each on 4 vCPUs (AMD EPYC 9755).", "relaxations of the film with the guest taken out, in r²SCAN at the searches' cutoff, in our DFT code, 7 runs (102 atoms): 470 to 3,430 s each on 4 vCPUs (AMD EPYC 9755).", "single points in r²SCAN, with the search for lower states, in our DFT code, 7 runs (102 atoms): 293 to 1,237 s each on 8 vCPUs (AMD EPYC 9755).", "single points in r²SCAN, then r²SCAN+rVV10, then PBEsol, with the search for lower states, in our DFT code, 18 runs (102 to 103 atoms): 239 to 1,757 s each on 8 vCPUs (AMD EPYC, AMD EPYC 9755).", "single points in HSE06, then DD-PBE0, with the search for lower states, in our DFT code, 3 runs (102 atoms): 45 to 49 s each on one H200.", "single points in HSE06, then DD-PBE0, with the search for lower states, in our DFT code, 15 runs (103 atoms): 51 to 103 s each on one H100.", "the free atom in r²SCAN, in our DFT code (1 atoms): 30 s on 8 vCPUs (AMD EPYC).", "the free atom in r²SCAN+rVV10, in our DFT code (1 atoms): 38 s on 8 vCPUs (AMD EPYC).", "the free atom in PBEsol, in our DFT code (1 atoms): 22 s on 8 vCPUs (AMD EPYC).", "the free atom in HSE06, in our DFT code (1 atoms): 49 s on 8 vCPUs (AMD EPYC).", "the free atom in DD-PBE0, in our DFT code (1 atoms): 93 s on 8 vCPUs (AMD EPYC 9755).", "the guest's own crystal, relaxed in r²SCAN, in our DFT code (2 atoms): 19 s on 8 vCPUs (AMD EPYC).", "the guest's own crystal, relaxed in r²SCAN+rVV10, in our DFT code (2 atoms): 22 s on 8 vCPUs (AMD EPYC).", "the guest's own crystal, relaxed in PBEsol, in our DFT code (2 atoms): 13 s on 8 vCPUs (AMD EPYC)."]}